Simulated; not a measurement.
{"formula": "Sr3Mg2Ag4", "space_group": "C2/m", "property": "Bader charges", "method": {"name": "r²SCAN, with Bader's analysis of the density", "program": "our DFT code", "known_error": "In our tests on over 100 crystals, our DFT code's and VASP's mean charges of an element differed by 0.01 e in the median, and by about 0.3 e at most, in perchlorates, where our DFT code's match a calculation with all the electrons."}, "notes": ["Sites are numbered by element in the order of the structure's list, and are given only where an element's atoms differ by 0.05 e or more.", "A Bader charge is not an oxidation state: in a salt it's usually smaller, and in an alloy it also counts how the atoms share the space.", "Our own script averages the atoms' charges, and gives any maximum of the density on a bond between two like atoms of a non-metal or metalloid to those atoms.", "Electrons between the atoms, as in an electride, count as an atom's unless the density has a maximum there."], "structure": {"cell": {"a": 11.502, "b": 4.684, "c": 9.479, "beta": 99.05}, "sites": [["Sr", "2a", 0, 0, 0], ["Sr", "4i", 0.3756, 0, 0.6176], ["Mg", "4i", 0.3191, 0, 0.2176], ["Ag", "4i", 0.0857, 0, 0.6341], ["Ag", "4i", 0.2685, 0, 0.9174]], "relaxed_in": "r²SCAN", "starting_structure": "a calculated one from the Alexandria database"}, "values": {"mean_charges_e": {"Sr": 1.3, "Mg": 1.08, "Ag": -1.52}, "charges_of_unlike_sites_e": {"Sr1": 1.37, "Sr2": 1.27, "Ag1": -1.61, "Ag2": -1.43}, "mean_basin_volumes_Å3": {"Sr": 23.1, "Mg": 14.2, "Ag": 38.6}}, "ground_state": {"method": "r²SCAN", "program": "our DFT code", "energy_above_hull_meV_per_atom": 14, "magnetic_order": "none"}, "run_times": {"this_property": ["Our DFT code, r²SCAN single point with Bader charges (9 atoms, 432 k-points): 18 s on 16 vCPUs (AMD EPYC)."]}}